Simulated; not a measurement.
{"formula": "Na4BiInO6", "space_group": "C2", "property": "relaxed structure and formation energy", "method": {"name": "r²SCAN", "program": "dft", "known_error": "On oxides and halides in our tests, it missed measured formation enthalpies by 0.07 eV per atom and volumes by 1% on average. Its competing phases and elements may have used any of our builds. Put on one zero, their energies agreed within 0.13 meV per atom in nine of ten, but about one magnetic run in fifty ended in another state."}, "notes": ["A learned potential took the relaxation's first steps, and DFT finished it. No distortion of lower symmetry was looked for, except any that an order of spins or orbitals brings, so the crystal may be unstable against one.", "The values with spin–orbit coupling rest on a further run, with no atom moved. All the others leave it out. In our tests on four compounds of Pb, formation energies lay 0.12 eV per atom below measured enthalpies on average without the coupling, and 0.03 below with it.", "The hull is built from a list of measured and predicted phases of these elements, in the same method. Most of those were relaxed by a learned potential and then loosely by DFT, which in a few left the potential's cell as it was.", "Without spin–orbit coupling, which lowers free atoms of Tl, Pb, Bi and Po, the cohesive energy is too high.", "A label such as Na1 counts that element's sites, in the structure's order.", "The formation energy is relative to bcc Na, rhombohedral Bi, tetragonal In and O₂ molecules.", "Our list of phases has no other structure of this formula, so none was compared.", "The gap of an oxide of Zn, Cd, In or tetravalent Sn in r²SCAN is often half the real one."], "values": {"formation_energy_eV_per_atom": -1.667, "energy_above_hull_meV_per_atom": 0, "cohesive_energy_eV_per_atom": 3.84, "band_gap_eV": 2.08, "gap_is_direct": false, "least_direct_gap_eV": 2.15, "density_g_per_cm3": 5.61, "volume_Å3_per_atom": 12.63, "magnetic_order": "none", "formation_energy_with_spin_orbit_eV_per_atom": -1.629, "band_gap_with_spin_orbit_eV": 2.1, "least_direct_gap_with_spin_orbit_eV": 2.17, "dimensions_of_bonding": 3, "is_polar": true, "nearest_neighbours_Å": {"Bi–O": 2.13, "In–O": 2.2, "Na–O": 2.31}, "neighbours": {"Na1, Na2 and Na3": "6 O at 2.31 to 2.56 Å [NaO₆ octahedron, angles 78 to 102°]", "Na4": "6 O (2 at 2.37 and 4 at 2.38 Å) [NaO₆ octahedron, angles 81 to 97°]", "Bi": "6 O (4 at 2.13 and 2 at 2.14 Å) [BiO₆ octahedron, angles 84 to 94°]", "In": "6 O (2 at 2.20 and 4 at 2.21 Å) [InO₆ octahedron, angles 80 to 94°]", "O1, O2 and O3": "1 Bi at 2.13 to 2.14 Å, 1 In at 2.20 to 2.21 Å and 4 Na at 2.31 to 2.56 Å"}, "shortest_distances_of_other_pairs_Å": {"Na–Na": 3.11, "Na–Bi": 3.26, "Na–In": 3.26, "Bi–In": 3.26}, "lowest_mixture_of_other_formulas": [{"formula": "Na3BiO4", "space_group": "P2/c", "share_of_atoms": 0.667, "formation_energy_eV_per_atom": -1.527, "structure_is_from": "the Materials Project"}, {"formula": "NaInO2", "space_group": "R-3m", "share_of_atoms": 0.333, "formation_energy_eV_per_atom": -1.88, "structure_is_from": "the Materials Project"}], "energy_above_that_mixture_meV_per_atom": -22}, "structure": {"cell": {"a": 5.667, "b": 9.795, "c": 5.787, "beta": 109.36}, "sites": [["Na", "2a", 0, 0, 0], ["Na", "2a", 0, 0.3178, 0], ["Na", "2a", 0, 0.6609, 0], ["Na", "2b", 0, 0.1593, 0.5], ["Bi", "2b", 0, 0.492, 0.5], ["In", "2b", 0, 0.8265, 0.5], ["O", "4c", 0.2113, 0.6548, 0.7197], ["O", "4c", 0.2369, 0.4804, 0.2826], ["O", "4c", 0.2486, 0.3431, 0.7199]], "relaxed_in": "r²SCAN", "before_relaxation": {"source": "a guess, made by putting other elements into another crystal's structure, and relaxing or resizing it with learned potentials", "space_group": "C2", "cell": {"a": 5.661, "b": 9.785, "c": 5.796, "beta": 109.34}, "sites": [["Na", "2a", 0, 0, 0], ["Na", "2a", 0, 0.317, 0], ["Na", "2a", 0, 0.66, 0], ["Na", "2b", 0, 0.1595, 0.5], ["Bi", "2b", 0, 0.4923, 0.5], ["In", "2b", 0, 0.8268, 0.5], ["O", "4c", 0.2117, 0.6553, 0.72], ["O", "4c", 0.2368, 0.4805, 0.2819], ["O", "4c", 0.2491, 0.3433, 0.7201]]}}, "notes_on_the_results": {"notes": ["Through their 6 O, Na1 to Na3 each share edges with 8 Na, 2 Bi and 2 In, and corners with 2 Na (Na–O–Na 168 to 170°), 2 Bi and 2 In. Through its 6 O, Na4 shares edges with 6 Na, 3 Bi and 3 In, and corners with 6 Na (Na–O–Na 168 to 170°). Through its 6 O, Bi shares edges with 9 Na and 3 In, and corners with 6 Na. Through its 6 O, In shares edges with 9 Na and 3 Bi, and corners with 6 Na.", "The relaxed crystal is itself among the listed phases, one built by analogy with a form of Li₄BiInO₆.", "No moments survive from a start with parallel spins.", "The band gap is indirect, from a point near k = (0.33, 1, −0.33) to Γ. The least direct gap lies at Γ. Here k is in the reciprocal axes of the conventional cell."]}, "run_times": {"relaxation_and_ground_state": ["The learned potential PET-MAD, first guess at the structure, which DFT may not use (12 atoms): 18 s on 4 vCPUs (AMD EPYC).", "r²SCAN single point, 3 runs (12 atoms): from 10 s (36 k-points) to 29 s (256 k-points) on 4 vCPUs, summing to 64 s.", "r²SCAN relaxation (12 atoms, 63 k-points, 5 steps): 21 s on 4 vCPUs (AMD EPYC).", "r²SCAN single point with band energies (12 atoms, 63 k-points, bands at 136 k-points): 14 s on 16 vCPUs (AMD EPYC).", "r²SCAN single point with band energies, 2 runs (12 atoms, 63 k-points): 13 s (bands at 10 k-points) and 16 s (bands at 41 k-points) on 4 vCPUs (AMD EPYC).", "r²SCAN+SOC single point with band energies (12 atoms, 36 k-points, bands at 13 k-points): 7 s on 16 vCPUs (AMD EPYC).", "Together these used 14 vCPU-minutes."]}}